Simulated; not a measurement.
{"formula": "Cs2CoCrS4", "space_group": "Fddd", "property": "band gap", "method": {"name": "HSE06, without phonons or spin–orbit coupling", "program": "dft", "known_error": "In our tests on 44 magnetic insulators of 3d metals, HSE06 missed the measured gap, mostly an edge of absorption, by 0.7 eV on average, and was usually too wide."}, "notes": ["The least direct gap is taken within one spin.", "HSE06's band edges were sought on its k-mesh, at points where the ground state's bands lie at or near their edges, and where its own levels pointed to a narrower gap. So a place that symmetry doesn't fix is usually taken from those bands, and is only rough.", "HSE06 can open a false gap in a magnetic chalcogenide, pnictide or intermetallic compound of V, Cr, Fe, Co or Ni that is really a metal, or make a real gap far too wide: in one of our tests three times the measured one.", "Coordinates of k are in the reciprocal axes of the conventional cell.", "The remaining notes are on the crystal's structure and ground state.", "r²SCAN's large moments can open a gap in a chalcogenide or pnictide of Fe, Co or Ni that is really a metal, as FeSe is, though a real gap may also be over twice as wide.", "r²SCAN+rVV10 can choose the wrong magnetic order, or give one to a crystal that really has none."], "caution": "The crystal's structure or ground state is in some doubt; see the notes after the results.", "structure": {"origin_choice": 2, "cell": {"a": 5.398, "b": 13.775, "c": 24.347}, "sites": [["Cs", "16g", 0.125, 0.125, 0.4479], ["Co", "8a", 0.125, 0.125, 0.125], ["Cr", "8b", 0.125, 0.125, 0.625], ["S", "32h", 0.1171, 0.287, 0.9263]], "relaxed_in": "r²SCAN+rVV10", "starting_structure": "a calculated one from the Alexandria database"}, "values": {"band_gap_eV": 1.13, "gap_type": "indirect", "valence_top_at": "near k = (0.5, 0.25, 0)", "conduction_bottom_at": "Γ", "least_direct_gap_eV": 1.17, "least_direct_gap_at": "near k = (0.49, 0.04, 0.08)"}, "ground_state": {"method": "r²SCAN+rVV10", "program": "dft", "energy_above_hull_meV_per_atom": 0, "band_gap_eV": 0.16, "magnetic_order": "ferrimagnetic", "kind_of_order_is_decided_in_this_method": false}, "notes_on_the_results": {"notes": ["Both edges belong to the minority spin.", "HSE06 was started in more than one way, since it can stay in whichever state of an open shell it begins with.", "The run that is given began from a filling of the orbitals that a search in PBEsol+U had found, with a U on the d or f orbitals in its semilocal first stage alone.", "It ends 26 meV per atom below the state that HSE06 reaches from r²SCAN+rVV10's moments alone, on the same structure.", "The remaining notes are on the crystal's structure and ground state.", "The magnetic order is undecided, since the lowest states are too close to rank with confidence."]}, "run_times": {"this_property": ["HSE06 single point with band energies (16 atoms, 24 k-points, bands at 2 k-points, spin-polarised): 1.7 min on 16 vCPUs (Intel Xeon).", "PBEsol+U single point (16 atoms, 9 k-points, spin-polarised): 32 s on 4 vCPUs (Intel Xeon).", "PBEsol+U single point, 2 runs (16 atoms, 9 k-points, spin-polarised): 16 to 28 s each on 16 vCPUs (Intel Xeon).", "PBEsol+U search for the lowest filling of the orbitals (16 atoms, 9 k-points, spin-polarised, light settings): 5.3 min on 4 vCPUs (Intel Xeon).", "PBEsol+U single point (16 atoms, 9 k-points, spin-polarised): 35 s on 16 vCPUs (Intel Xeon).", "HSE06 single point with band energies (16 atoms, 24 k-points, bands at 2 k-points, spin-polarised): 11 min on 32 vCPUs (Intel Xeon).", "Together these used 7.1 vCPU-hours."]}}